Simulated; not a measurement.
{"material": "amorphous C₆₁H₃₉ at 1.731 g/cm³", "family": "covalent amorphous films", "design": {"base": "C", "second": "H", "second_percent": 39, "third": null, "third_percent": 0, "fourth": null, "fourth_percent": 0, "packing": 68}, "nominal_atomic_percent": {"C": 61.0, "H": 39.0}, "method": "One cell of this glass, which learned potentials quenched from the melt and DFT then relaxed. One cell's values scatter about the glass's. Springs hindered gas molecules from forming while it was hot, and where there is Si they also hinder any O from bonding to C or H. The density is an input. So fast a quench leaves far more dangling bonds than a real film has, and the composition may really crystallise or unmix. VASP then calculated the cells in r²SCAN+rVV10 at one k-point, without spin. A cell counts as relaxed if no force is over 0.15 eV/Å. A learned potential proposes how the ions follow a strain or a field, and directions in which it slides are pinned. That can leave one cell's modulus a fifth too high. The moduli are Voigt's averages, an upper bound. Neighbours are counted within 0.4 Å of the sum of their covalent radii but not across four-membered rings, and their means are over the atoms other than hydrogen. The mean bond length averages each kind of bond's median, and leaves out bonds to hydrogen. The formation energy is from the elements' crystals and molecules, whose runs had their own cutoff and k-meshes, with no correction. The electrons' responses are plain r²SCAN's. The spectrum is of independent electrons on a finer mesh, with the empty bands raised by HSE06's shift. The index is at 633 nm, from ε∞ in a finite field, with that spectrum's dispersion. A defect's absorption can pull a cell's index below √ε∞.", "check_against_measurements": {"summary": "Against measurements on deposited films, at their measured densities, this method's mean error, and its root-mean-square error in a change, were: Young's modulus 15% high and 31% (9 cases, and 4 with no value); index 31% high and 76% (10 cases, and 7 with no value); dielectric constant κ 4% low and 23% (13 cases, and 1 with no value). Over amorphous materials of all sorts, they were 1% high and 2% for 50 bond lengths, and 1% high and 13% for 53 coordination numbers. The index did no better than predicting no change. No formation energy or thermal conductivity was compared.", "properties": {"Young's modulus": {"bar": "missed, with an error in a change of 31%, against a bar of 22% and 143% for predicting no change", "least_change_taken_as_resolved": "37%"}, "dielectric constant κ": {"bar": "missed, with an error in a change of 23%, against a bar of 15% and 40% for predicting no change", "least_change_taken_as_resolved": "27%"}, "mean bond length": {"bar": "missed, with an error in a change of 2.7% among films, against a bar of 2% and 22% for predicting no change", "least_change_taken_as_resolved": "4%"}, "mean coordination number": {"bar": "missed, with an error in a change of 13% (15% among films), against a bar of 10% and 69% for predicting no change", "least_change_taken_as_resolved": "17%"}}, "failed": {"refractive index": "an error in a change of 76%, against a bar of 3.5% and 18% for predicting no change"}}, "atoms_in_the_cell": {"C": 85, "H": 54}, "density_g_per_cm3": 1.731, "youngs_modulus_gpa": 93.393, "mean_coordination": 3.318, "mean_bond_length_angstrom": 1.447, "formation_energy_ev_per_atom": 0.134, "pressure_gpa": 4.793, "bulk_modulus_gpa": 81.729, "shear_modulus_gpa": 35.658, "hse06_gap_between_levels_at_gamma_ev": 0.476, "failures": ["It gave no response to a field. The electrons didn't reach self-consistency."], "structure_from_the_learned_potential": {"cubic_cell_side_angstrom": 10.104, "positions_angstrom": {"C": [[0.317, 5.913, 7.761], [7.071, 6.316, 7.159], [4.341, 9.706, 0.203], [8.243, 2.782, 7.209], [4.482, 0.114, 7.237], [5.664, 1.329, 1.283], [0.094, 10.097, 8.57], [9.321, 2.466, 9.386], [8.166, 1.029, 5.516], [7.691, 0.623, 4.267], [3.081, 0.242, 3.916], [4.182, 1.273, 8.062], [0.418, 4.343, 2.887], [1.385, 6.146, 8.726], [9.307, 9.014, 6.097], [2.672, 5.66, 0.641], [3.652, 7.798, 1.805], [1.295, 5.567, 10.077], [6.835, 5.458, 0.661], [1.613, 5.449, 4.742], [4.648, 8.902, 1.48], [5.88, 3.725, 3.07], [0.812, 2.466, 1.194], [1.104, 4.281, 4.057], [9.484, 7.996, 3.426], [2.152, 2.495, 1.494], [0.718, 0.612, 9.674], [1.726, 0.431, 4.595], [7.257, 3.25, 5.018], [0.185, 1.887, 3.29], [1.768, 3.082, 4.568], [3.903, 2.757, 5.996], [1.14, 7.998, 4.976], [2.748, 4.969, 5.513], [6.727, 2.804, 3.786], [3.559, 5.587, 6.396], [6.914, 9.945, 10.035], [7.018, 1.471, 3.38], [7.579, 0.002, 1.307], [4.55, 2.157, 1.602], [0.377, 5.759, 2.336], [5.378, 1.631, 8.939], [0.998, 6.634, 4.483], [2.863, 3.53, 5.282], [5.333, 6.084, 2.466], [9.92, 6.561, 3.54], [4.77, 3.325, 2.285], [2.472, 7.042, 8.347], [4.191, 6.907, 2.919], [2.994, 3.436, 8.293], [6.906, 7.308, 6.152], [8.944, 1.959, 8.112], [8.874, 0.151, 6.433], [5.954, 5.112, 3.355], [6.887, 6.536, 8.512], [5.567, 0.585, 10.092], [7.218, 5.536, 9.447], [1.886, 10.061, 0.045], [3.318, 7.589, 9.47], [0.236, 1.837, 0.043], [1.19, 1.801, 4.191], [5.806, 6.205, 1.195], [9.857, 8.637, 4.819], [10.062, 3.034, 2.341], [7.832, 4.045, 7.627], [4.044, 8.754, 9.171], [3.259, 1.755, 1.079], [3.086, 0.473, 0.468], [0.145, 6.16, 0.879], [8.722, 3.644, 9.807], [6.747, 1.025, 2.026], [0.928, 9.31, 4.156], [4.268, 8.993, 7.782], [0.456, 8.885, 2.773], [6.596, 5.568, 4.502], [6.692, 6.943, 4.863], [7.349, 4.991, 6.718], [4.168, 7.875, 6.868], [3.203, 7.042, 0.61], [3.351, 2.316, 7.345], [7.95, 4.394, 8.975], [7.096, 4.604, 5.406], [7.911, 2.356, 5.901], [9.308, 0.655, 7.74], [3.392, 6.824, 7.111]], "H": [[2.223, 4.072, 7.874], [9.721, 1.014, 3.048], [1.04, 4.504, 9.98], [4.736, 0.187, 6.186], [7.86, 9.707, 3.965], [0.067, 9.682, 2.155], [8.47, 8.102, 3.064], [5.319, 6.863, 0.501], [7.536, 0.285, 9.268], [9.113, 5.991, 4.01], [5.248, 2.62, 9.382], [4.696, 9.581, 2.322], [9.278, 5.915, 0.467], [2.376, 3.161, 2.312], [1.839, 0.375, 5.685], [4.193, 1.883, 5.431], [3.997, 4.077, 2.258], [0.449, 6.476, 6.844], [3.859, 4.053, 8.538], [4.703, 7.929, 5.936], [2.609, 3.023, 9.223], [1.908, 9.031, 9.852], [1.169, 8.34, 2.166], [7.593, 9.159, 1.85], [2.881, 0.083, 2.863], [1.422, 6.06, 2.42], [6.29, 1.667, 8.349], [8.618, 0.315, 1.206], [0.455, 9.115, 8.308], [4.443, 5.045, 6.714], [2.649, 5.238, 1.636], [8.909, 4.016, 0.685], [9.606, 8.377, 6.914], [4.451, 7.529, 3.783], [3.729, 1.109, 3.965], [3.595, 9.474, 4.318], [6.509, 7.697, 4.109], [0.209, 7.249, 0.838], [9.45, 6.161, 8.197], [2.408, 1.801, 7.122], [6.432, 7.462, 8.827], [6.873, 8.347, 6.443], [2.776, 8.291, 2.229], [1.679, 8.178, 5.894], [4.812, 3.344, 6.123], [1.931, 7.94, 7.984], [5.643, 8.482, 1.389], [3.433, 0.918, 8.763], [9.006, 3.039, 2.078], [6.802, 8.899, 9.773], [3.357, 5.026, 0.072], [3.404, 6.259, 3.316], [0.234, 4.856, 7.476], [7.247, 4.661, 1.26]]}}, "structure_relaxed_by_dft": {"cubic_cell_side_angstrom": 10.104, "positions_angstrom": {"C": [[0.335, 5.926, 7.796], [7.054, 6.32, 7.143], [4.348, 9.727, 0.189], [8.267, 2.79, 7.187], [4.563, 0.123, 7.221], [5.679, 1.329, 1.268], [0.084, 10.079, 8.559], [9.345, 2.474, 9.364], [8.161, 1.025, 5.506], [7.681, 0.618, 4.257], [3.015, 0.218, 3.976], [4.251, 1.294, 8.048], [0.399, 4.328, 2.907], [1.429, 6.155, 8.749], [9.187, 8.963, 6.112], [2.674, 5.643, 0.677], [3.649, 7.812, 1.816], [1.306, 5.554, 10.097], [6.847, 5.466, 0.655], [1.596, 5.437, 4.755], [4.625, 8.941, 1.495], [5.868, 3.731, 3.044], [0.828, 2.478, 1.182], [1.079, 4.261, 4.076], [9.438, 7.965, 3.443], [2.148, 2.504, 1.502], [0.715, 0.601, 9.66], [1.652, 0.412, 4.65], [7.259, 3.248, 4.998], [0.156, 1.879, 3.302], [1.735, 3.059, 4.608], [3.927, 2.774, 5.979], [1.064, 7.98, 5.024], [2.74, 4.958, 5.511], [6.725, 2.804, 3.765], [3.564, 5.598, 6.362], [6.92, 9.914, 10.031], [7.018, 1.474, 3.368], [7.61, 0.011, 1.289], [4.547, 2.15, 1.583], [0.354, 5.753, 2.353], [5.438, 1.65, 8.928], [0.977, 6.622, 4.502], [2.851, 3.514, 5.284], [5.353, 6.116, 2.461], [9.888, 6.536, 3.55], [4.784, 3.359, 2.232], [2.537, 7.032, 8.342], [4.197, 6.93, 2.926], [3.027, 3.436, 8.295], [6.878, 7.315, 6.137], [8.954, 1.961, 8.093], [8.837, 0.135, 6.442], [5.962, 5.123, 3.344], [6.887, 6.542, 8.494], [5.588, 0.585, 10.077], [7.213, 5.533, 9.435], [1.903, 10.062, 0.013], [3.381, 7.562, 9.465], [0.247, 1.836, 0.019], [1.126, 1.786, 4.239], [5.862, 6.27, 1.21], [9.776, 8.604, 4.834], [10.051, 3.019, 2.343], [7.853, 4.054, 7.606], [4.044, 8.762, 9.149], [3.278, 1.764, 1.071], [3.097, 0.488, 0.441], [0.146, 6.151, 0.889], [8.764, 3.668, 9.784], [6.755, 1.019, 2.012], [0.845, 9.299, 4.198], [4.276, 9.007, 7.748], [0.414, 8.867, 2.799], [6.605, 5.568, 4.482], [6.695, 6.95, 4.842], [7.355, 4.992, 6.696], [4.168, 7.906, 6.822], [3.215, 7.033, 0.608], [3.397, 2.326, 7.334], [7.963, 4.402, 8.96], [7.098, 4.603, 5.391], [7.923, 2.355, 5.878], [9.292, 0.644, 7.734], [3.401, 6.841, 7.079]], "H": [[2.254, 4.078, 7.881], [9.718, 0.996, 3.018], [1.025, 4.496, 9.947], [4.895, 0.208, 6.189], [7.846, 9.704, 3.939], [0.003, 9.652, 2.177], [8.426, 8.07, 3.066], [5.429, 6.985, 0.534], [7.542, 0.19, 9.228], [9.091, 5.951, 4.033], [5.32, 2.644, 9.372], [4.611, 9.637, 2.331], [9.285, 5.904, 0.458], [2.363, 3.128, 2.361], [1.76, 0.354, 5.743], [4.246, 1.901, 5.416], [4.054, 4.144, 2.099], [0.485, 6.428, 6.845], [3.893, 4.058, 8.543], [4.719, 7.962, 5.898], [2.648, 3.003, 9.221], [1.949, 9.04, 9.781], [1.148, 8.338, 2.199], [7.667, 9.17, 1.838], [2.824, 0.034, 2.922], [1.401, 6.061, 2.457], [6.363, 1.671, 8.349], [8.637, 0.368, 1.169], [0.445, 9.094, 8.286], [4.457, 5.064, 6.679], [2.631, 5.27, 1.695], [8.973, 4.045, 0.659], [9.39, 8.276, 6.929], [4.456, 7.546, 3.798], [3.656, 1.095, 4.02], [3.536, 9.461, 4.403], [6.509, 7.702, 4.082], [0.222, 7.243, 0.839], [9.477, 6.247, 8.225], [2.46, 1.789, 7.115], [6.459, 7.484, 8.81], [6.815, 8.354, 6.438], [2.759, 8.289, 2.233], [1.591, 8.189, 5.95], [4.821, 3.393, 6.096], [1.987, 7.96, 8.031], [5.641, 8.559, 1.465], [3.507, 0.933, 8.745], [8.995, 3.028, 2.062], [6.768, 8.855, 9.83], [3.355, 4.964, 0.155], [3.415, 6.264, 3.312], [0.207, 4.853, 7.586], [7.21, 4.63, 1.237]]}}, "run_times": ["melt and quenches on learned NEPs in LAMMPS, and an anneal on PET-MAD-S 1.6, 6 runs (138 to 139 atoms): 8,367 to 8,531 s each on 4 vCPUs (AMD EPYC).", "r²SCAN+rVV10 relaxation in VASP, 6 runs (138 to 139 atoms): 575 to 871 s each on 16 vCPUs (AMD EPYC).", "r²SCAN response to a field in VASP, with no result, 3 runs: 86 to 1,855 s each on 16 vCPUs (AMD EPYC, Intel Xeon).", "r²SCAN+rVV10 elastic constants in VASP, 6 runs (138 to 139 atoms): 653 to 1,190 s each on 16 vCPUs (AMD EPYC, Intel Xeon).", "HSE06 levels in VASP, 4 runs (138 to 139 atoms): 73 to 513 s each on 16 vCPUs (AMD EPYC).", "r²SCAN optical spectrum in VASP, 4 runs (138 to 139 atoms): 439 to 583 s each on 16 vCPUs (AMD EPYC).", "r²SCAN response to a field in VASP (138 atoms): 3,620 s on 16 vCPUs (AMD EPYC).", "r²SCAN+rVV10 force constants in VASP (138 atoms): 971 s on 16 vCPUs (AMD EPYC)."]}